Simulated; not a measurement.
{"what": "Modifying a surface, as before an etch: O replaced by 2 F, on bare bixbyite In₂O₃(111)", "coverage": "1 exchange in the cell, which is 0.6 per nm², or 1 for each (1×1) cell of the unreconstructed face", "series": "The coverage changes, through 1, 3, 6, 9, 12 and 18 in the cell.", "method": "Plane-wave PAW DFT in our DFT code, with a smooth cutoff centred on 570 eV, a Γ-centred 2×2 mesh, a dipole correction, and Gaussian smearing of 0.02 eV, extrapolated to zero. Slabs and gases were relaxed in r²SCAN+rVV10. RPBE, rev-vdW-DF2 and HSE06 are single points on the r²SCAN+rVV10 structures and lattice, and of those only rev-vdW-DF2 has dispersion. The cell keeps the untreated lattice, so a modified layer can be strained. Energies have no zero-point, thermal or spin–orbit terms, and none is a barrier. Each slab's energy had a search for lower electronic states, spin-polarised ones included (a lighter one in HSE06). Each gas is the lowest of a few shapes, in each functional's own lowest spin, which needn't be the measured ground state.", "starting_surface": "In₄₈O₇₂, over 177.7 Å². The slab was cut from the bulk crystal, with 3 trilayers, of which the lowest is held. Its back is bare and relaxed.", "search": "Basin hopping with short anneals, on the learned potentials PET-MAD-XS and PET-MAD-S (1.6), which have no spin, tried 5,512 structures, with the added atoms on the surface, in its bonds and beneath it. The lowest structures with other added elements were also tried here, first on a learned potential. The surface's own atoms could move, but none was added or lost beyond the exchange, which fixes only the net composition. A structure didn't count if a molecule had come off, if two like added atoms had bonded, if one lay among the held atoms, or if it stood over 6 Å above the starting top. DFT calculated 16 of them and relaxed 9, with PET-MAD-S choosing the optimiser's steps. The lowest in this cell needn't be the real surface's form, nor one that it can reach.", "known_errors": "This surface's values haven't been checked against measurements. On elemental metals, r²SCAN+rVV10 overbound 14 measured adatoms by a mean 12% of their bonds (0.41 eV), and RPBE erred by 5%. Against nine measured enthalpies of reactions among main-group gases, the bare electronic energies were off by a mean 2% (0.16 eV) in r²SCAN+rVV10, 8% in RPBE, 5% in rev-vdW-DF2 and 2% in HSE06. Against four of tungsten's fluorides, which also lack spin–orbit coupling, r²SCAN+rVV10 overbound by a mean 7% (0.9 eV). Removal energies haven't been checked against measurements, and aren't etch rates. They can jump by several eV between coverages, with how well the hole heals. Of about 1,600 whose remaining atoms another calculation also reached, a fifth were over 10% lower with the rest in its lowest known form. RPBE's removal energies can be far below the others'. In one test each on Si, TiN and HfO₂, relaxing the slabs in RPBE at its own volume raised them by 1, 5 and 19% (up to 0.65 eV), which closed under a fifth of that difference. A second search, twice as hard and from another seed, ended over 0.05 eV a cell above or below the first in 3 of 78 plain overlayers, and in 33 of 76 rebuilt layers. Those 33 differed by a median 3% of the mean reaction energy (0.04 eV), and four by over 10%. On the same structures and one k-point, VASP differed from our DFT code by a mean 0.7% in both 173 reaction energies (0.01 eV) and 100 removal energies (0.03 eV).", "lowest_structure_in_r²SCAN+rVV10": "The added atoms lie on the surface, and break none of its back bonds.", "reaction_energies_eV (negative is downhill)": [{"reaction": "O(surface) + 2 HF(g) → 2 F(surface) + H₂O(g)", "mean_from_the_starting_surface": {"r²SCAN+rVV10": -2.35, "RPBE": -1.74, "rev-vdW-DF2": -1.99, "HSE06": -2.05}, "methods_on_its_sign": "they agree"}, {"reaction": "O(surface) + F₂(g) → 2 F(surface) + 1/2 O₂(g)", "mean_from_the_starting_surface": {"r²SCAN+rVV10": -5.49, "RPBE": -4.78, "rev-vdW-DF2": -4.99, "HSE06": -5.24}, "methods_on_its_sign": "they agree"}], "the_modified_layer": {"about": "All in r²SCAN+rVV10, as means over each group. For the surface's own atoms, two numbers are the values before and after the modification. Bonds are judged by distance. A back bond joins two of the starting surface's atoms, other than H and terminal groups, and counts as broken once it's 25% longer or another atom has gone into it. ICOHP (more negative for a stronger covalent bond, and not a bond energy) and the bond order ICOBI come from our DFT code's own, still provisional projection, and compare only between bonds of the same elements. Bader's charges are left out where their basins are in doubt. Löwdin's depend on the projection, and show only trends.", "added_atoms": [{"atoms": "1 F, bonded to 2 In", "height_over_those_Å": 1.25, "Bader_charge_e": -0.79, "Löwdin_charge_e": -0.54, "F–In": {"length_Å": 2.249, "range_Å": [2.22, 2.28], "ICOHP_eV": -2.87, "ICOBI": 0.3}}, {"atoms": "1 F, bonded to 3 In", "height_over_those_Å": 1.06, "Bader_charge_e": -0.78, "Löwdin_charge_e": -0.49, "F–In": {"length_Å": 2.303, "ICOHP_eV": -2.33, "ICOBI": 0.24}}], "lowest_and_highest_added_atom_over_the_starting_top_Å": [0.07, 0.33], "mean_distance_to_the_nearest_like_added_atom_Å": {"F": 3.53}, "the_surface's_atoms": [{"atoms": "3 In, bonded to 1 F of the added atoms", "rise_Å": -0.04, "Bader_charge_e": [1.93, 1.97], "change_of_Löwdin_charge_e": 0.03, "back_bonds_an_atom": {"before": 5.7, "kept": 5.0, "lost_in_the_exchange": 0.7}, "kept_back_bonds": {"to": "O", "length_Å": [2.204, 2.184], "ICOHP_eV": [-3.39, -3.53], "ICOBI": [0.416, 0.429]}}, {"atoms": "1 In, bonded to 2 F of the added atoms", "rise_Å": 0.1, "Bader_charge_e": [1.89, 2.01], "change_of_Löwdin_charge_e": 0.09, "back_bonds_an_atom": {"before": 5.0, "kept": 4.0, "lost_in_the_exchange": 1.0}, "kept_back_bonds": {"to": "O", "length_Å": [2.153, 2.15], "ICOHP_eV": [-3.72, -3.77], "ICOBI": [0.46, 0.452]}}], "broken_back_bonds_in_the_cell": 0}, "levels_eV": {"about": "The edges are the highest filled and lowest empty levels on the mesh, from the vacuum over the top face. The whole slab's are often states of its untreated back. They are a thin slab's, which may be surface states, and aren't the bulk's ionisation energy or electron affinity.", "edges": {"r²SCAN+rVV10": {"before": {"whole_slab": [-6.5, -5.09]}, "after": {"whole_slab": [-6.63, -5.22]}}, "HSE06": {"before": {"whole_slab": [-7.18, -4.8]}, "after": {"whole_slab": [-7.33, -4.94]}}}, "rise_of_the_vacuum_level_over_the_held_atoms'_potential": {"r²SCAN+rVV10": 0.13, "RPBE": 0.14, "rev-vdW-DF2": 0.13, "HSE06": 0.14}}, "other_structures": {"others_that_r²SCAN+rVV10_relaxed_to_within_0.01_to_0.2_eV_a_cell": 4, "some_with_other_sites_or_bonds (which needn't be the next lowest)": [{"r²SCAN+rVV10_energy_above_this_one_eV_a_cell": 0.16, "added_atoms": "2 F bonded to 3 In. Broken bonds of the surface's own: 0."}, {"r²SCAN+rVV10_energy_above_this_one_eV_a_cell": 0.36, "added_atoms": "1 F bonded to 2 In; 1 F bonded to 4 In, with at least one of those over 0.6 Å above it. Broken bonds of the surface's own: 0."}]}, "structure": {"about": "Relaxed in r²SCAN+rVV10, in Cartesian Å, and without its 58 deepest atoms.", "cell": [[14.324, 0.0, 0.0], [-7.162, 12.405, 0.0], [0.0, 0.0, 27.0]], "added": ["F 1.91 11.91 10.27", "F 5.40 11.41 10.02"], "others": ["O 0.06 1.98 9.93", "O -5.48 11.37 9.90", "O 10.86 2.25 9.65", "O 3.67 1.83 9.59", "O 6.92 8.32 9.56", "O 8.98 4.99 9.48", "O 7.02 2.13 9.47", "O 5.54 5.27 9.47", "O 3.82 8.21 9.44", "O -1.95 4.97 9.44", "O -1.81 11.60 9.41", "In 5.21 3.17 9.09", "In 10.82 0.18 9.09", "In 7.36 6.31 9.08", "In 0.04 0.04 9.04", "In 8.95 2.90 9.04", "In 1.80 2.74 8.99", "In 8.62 9.50 8.97", "In 7.28 0.01 8.96", "In -1.57 2.94 8.89", "In -3.78 12.25 8.85", "In 3.70 6.22 8.84", "In 10.73 6.09 8.84", "In 5.35 9.49 8.74", "In 2.10 9.11 8.65", "In -0.33 6.03 8.62", "In -1.75 9.68 8.61", "O 1.55 6.96 8.59", "O -1.91 7.59 8.59", "O 0.37 10.22 8.48", "O 3.24 4.21 8.35", "O 9.20 7.51 8.34", "O 3.59 10.67 8.14", "O 0.33 4.02 8.11", "O -3.84 10.10 8.10", "O 9.08 0.83 8.10", "O 12.62 0.86 7.99", "O 7.06 10.56 7.90", "O 1.65 0.93 7.85", "O 5.51 3.12 6.98", "O 7.09 6.10 6.98", "O 8.86 3.31 6.95", "O 6.84 0.05 6.73", "O 3.80 6.45 6.72", "O 10.86 5.89 6.71", "O 12.38 3.37 6.63", "O -3.26 12.37 6.57", "O 5.18 9.02 6.55", "O 1.92 9.00 6.50", "O -0.31 6.27 6.49", "O -1.58 9.52 6.47", "In 3.79 4.27 6.20", "In 8.97 6.98 6.18", "In 0.30 10.46 6.13", "In 1.74 6.91 6.12", "In -2.04 7.44 6.12", "In 8.68 1.17 6.09", "In -0.01 4.12 5.99", "In 3.57 10.36 5.98", "In -3.58 10.33 5.97", "In 7.16 4.16 5.97"]}, "run_times": ["r²SCAN+rVV10 relaxation of the starting surface in our DFT code, with other functionals' single points (120 atoms): 1,735 s on 16 vCPUs (Intel Xeon).", "r²SCAN+rVV10 relaxations of a gas in our DFT code, with other functionals' single points, 4 runs (2 to 3 atoms): 143 to 1,851 s each on 8 vCPUs (AMD EPYC).", "relaxations with the treatment undone, on the learned potential PET-MAD-S (1.6): 149 s on 16 vCPUs (Intel Xeon Platinum 8488C).", "HSE06 single points in our DFT code, from r²SCAN+rVV10's states, 2 runs (120 to 121 atoms): 44 to 53 s each on one H200.", "basin hopping on the learned potentials PET-MAD-XS and PET-MAD-S (1.6), 2 runs (121 atoms): 1,432 to 1,699 s each on 16 vCPUs (AMD EPYC).", "r²SCAN+rVV10 relaxations of a coverage's candidates in our DFT code, with other functionals' single points (121 atoms): 2,215 s on 16 vCPUs (AMD EPYC).", "relaxations with a learned potential, and not DFT (121 atoms): 1 s on one shared H100.", "a look for atoms to remove, on the learned potential PET-MAD-S (1.6): 1 s on 16 vCPUs (AMD EPYC)."]}